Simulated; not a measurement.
{"formula": "Ni2CoS4", "space_group": "Fd-3m", "property": "Raman spectrum", "method": {"name": "harmonic modes at Γ, from force constants by displacements in r²SCAN", "program": "The DFT code, with our own scripts for the modes and their symmetries", "known_error": "In our tests on 8 metals, half of 23 measured Raman lines were met within 2.1%, but three were 13 to 15% off."}, "notes": ["Only a few kinds of bond are examined in naming a mode's motion, so it may also stretch others.", "The lines' areas aren't calculated.", "Scattering by magnons is left out.", "The k-points can move a metal's low modes far: in our tests a denser mesh raised one by half in one metal, and made a large imaginary one real in another.", "The remaining notes are on the crystal's structure and ground state.", "A real form can lie above another if it is made at high pressure or temperature. DFT can also misrank two forms, as r²SCAN puts rutile above anatase, and hcp Co above bcc.", "Without a U, r²SCAN can turn an insulating sulfide or selenide with moments into a metal, as r²SCAN did GaV₄S₈ in our tests, though most such metals had no gap in HSE06 either.", "r²SCAN can give a metal moments that are too large, or that the real one lacks, and can choose the wrong order."], "caution": "Some of these results are doubtful; see the notes after them.", "values": {"lines_allowed_by_symmetry": 5, "strongest_line_cm-1": null, "strongest_line_percent_of_area": null, "strongest_line_efficiency_1e-9_per_cm_per_sr": null, "total_efficiency_1e-9_per_cm_per_sr": null, "lines": [{"frequency_cm-1": 145, "symmetry": "T2g", "kinetic_energy_and_motion": "Co 65%, S 35%"}, {"frequency_cm-1": 237, "symmetry": "Eg", "kinetic_energy_and_motion": "S 100%"}, {"frequency_cm-1": 283, "symmetry": "T2g", "kinetic_energy_and_motion": "S 78%, Co 22%"}, {"frequency_cm-1": 335, "symmetry": "T2g", "kinetic_energy_and_motion": "S 87%; stretches Co–S and Ni–S"}, {"frequency_cm-1": 351, "symmetry": "A1g", "kinetic_energy_and_motion": "S 100%; stretches Co–S and Ni–S"}], "optical_modes_by_where_symmetry_allows_them": {"Raman": "A1g + Eg + 3T2g", "infrared": "4T1u", "neither Raman nor infrared": "2A2u + 2Eu + T1g + 2T2u"}}, "structure": {"origin_choice": 2, "cell": {"a": 9.505}, "sites": [["Ni", "16c", 0, 0, 0], ["Co", "8b", 0.375, 0.375, 0.375], ["S", "32e", 0.242, 0.242, 0.242]], "relaxed_in": "r²SCAN", "starting_structure": "a calculated one from the Materials Project"}, "ground_state": {"method": "r²SCAN", "program": "dft", "energy_above_hull_meV_per_atom": 38, "magnetic_order": "ferrimagnetic"}, "notes_on_the_results": {"notes": ["In r²SCAN the crystal has no gap, so any laser would be in resonance.", "A separate calculation of its harmonic spectrum, by frozen waves, found no imaginary mode at its own wavevectors.", "The remaining notes are on the crystal's structure and ground state.", "The crystal lies 38 meV per atom above another structure of this formula, one from the Materials Project in space group Imma."]}, "run_times": {"this_property": ["r²SCAN finite-difference Γ-point phonons with their ground state (14 atoms, 432 k-points, spin-polarised): 5.5 min on 16 vCPUs (Intel Xeon)."]}}